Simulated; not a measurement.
{"formula": "YbMnSi", "space_group": "Pnma", "property": "magnetic ground state among collinear orders", "method": {"name": "r²SCAN", "program": "dft", "known_error": "On metals of V to Ni other than oxides and halides in our tests, it told rightly whether a magnet has a net moment or is an antiferromagnet in 82 of 96, made strong magnets' net moments 14% too large on average, and gave moments to 13 of 22 that have no magnetic order."}, "notes": ["The moments are spins alone, and a site's is that within a sphere whose radius is about 0.4 of its atom's shortest bond.", "The values with spin–orbit coupling rest on a further run, with no atom moved and the spins started along c. All the others leave it out.", "r²SCAN binds trivalent Yb too weakly, by about 0.6 eV for each Yb atom beyond its usual error, and divalent YbCl₂ by 0.4, in our tests against measurement. It also puts Yb's filled 4f levels too high, which narrows the gap of a compound of divalent Yb or closes it.", "Plain r²SCAN's moments in the antiferromagnetic metals that we tested were about right where the measured ones are large, but 1 to 2 μB too high where those are about 2 μB or less. Plain r²SCAN also gives moments, small or large, to many metals that have no magnetic order.", "r²SCAN's large moments on Mn made several metals' volumes over 5% too large in our tests."], "caution": "Some of these results are doubtful; see the notes after them.", "structure": {"cell": {"a": 7.057, "b": 4.204, "c": 7.734}, "sites": [["Yb", "4c", 0.0131, 0.25, 0.1858], ["Mn", "4c", 0.1425, 0.25, 0.5649], ["Si", "4c", 0.2817, 0.25, 0.8892]], "relaxed_in": "r²SCAN", "starting_structure": "a measured one from the Crystallography Open Database"}, "values": {"magnetic_order": "antiferromagnetic", "kind_of_order_is_decided_in_this_method": true, "net_moment_μB_per_formula_unit": 0.0, "site_moments_μB": {"Yb": [0.1, -0.1], "Mn": [3.73, -3.73]}, "with_spin_orbit": {"sizes_of_spin_moments_μB": {"Mn": 3.71}}, "without_it_on_the_same_k_points": {"sizes_of_spin_moments_μB": {"Mn": 3.73}}, "list_of_orders": [{"order": "the ground state's order (spins opposed in all of the Mn–Mn pairs at 3.21 Å, none at 4.47 Å and none at 6.02 Å)", "energy_meV_per_magnetic_atom": -153}, {"order": "spins opposed in all of the Mn–Mn pairs at 3.21 Å, half at 4.47 Å and half at 6.02 Å", "energy_meV_per_magnetic_atom": -140}, {"order": "spins opposed in all of the Mn–Mn pairs at 3.21 Å, all at 4.47 Å and all at 6.02 Å", "energy_meV_per_magnetic_atom": -130}, {"order": "spins opposed in half of the Mn–Mn pairs at 3.21 Å, all at 4.47 Å and all at 6.02 Å", "energy_meV_per_magnetic_atom": -116}, {"order": "parallel spins", "energy_meV_per_magnetic_atom": 0}]}, "ground_state": {"method": "r²SCAN", "program": "dft", "energy_above_hull_meV_per_atom": null}, "notes_on_the_results": {"notes": ["By their coarse meshes of k-points, the list's energies can be several meV off.", "Its volume ends 7% larger than in the measured structure from which it began, which is beyond the usual error.", "Learned potentials relaxed some other structures of this formula and put them higher, and DFT didn't calculate them, so one may still be lower.", "Spins are opposed in all of the Mn–Mn pairs at 3.08 Å and in none at 4.20 Å. The spins form alternating (010) layers, 2.1 Å apart.", "This is the lowest state found from 12 collinear starts. The list's distances and energies, per Mn, are from rougher runs with fewer k-points, on the structure relaxed from parallel spins. With the two compared states relaxed and with the full k-points, this state lies 170 meV per Mn below parallel spins. The list leaves out further states, from −114 up."]}}